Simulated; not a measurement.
{"formula": "Nb2PtSe2S4", "space_group": "C2/m", "property": "lattice thermal conductivity", "of": {"temperature_K": 600}, "method": {"name": "the phonons' Boltzmann equation with three-phonon, four-phonon and isotope scattering but none by electrons, and wave-like tunnelling between branches, on forces from r²SCAN+rVV10", "program": "The DFT code, phono3py 4.13 and FourPhonon 1.3, with our own scripts for the force constants", "known_error": "In our test on six metals, against the lattice's part in published calculations that have the electrons' scattering, three came within 15% and three were about 2 to 4 times too high, and four carbides and nitrides that we checked for their high values were 4 to 9 times too high."}, "notes": ["Se and S are ordered here on sites with like surroundings, over which a real sample may mix them at random. The conductivity is the ordered model's. Scattering by disorder is left out, so the disordered alloy's may be several times lower, above all where it mixes unlike masses.", "The conductivity is a mean over directions, for the perfect lattice as it is at 0 K, whether or not that survives to this temperature.", "The force constants were fitted to the forces in 158 randomly displaced supercells, without the long-range forces of Born charges, which need a gap.", "Across weak bonds the value is the least sure: in three layered crystals, other random supercells moved it by 11 to 24%, and the ratio of the best direction to the worst by up to 37%.", "The strongest bonds set the cubic forces' share, which says little of a loosely held atom.", "The carriers' medians are weighted by the heat that each mode carries, and that of the free path needn't be the product of the other two. These medians follow whichever modes still carry the heat, so more scattering can raise them.", "The carriers' speed along a direction is only its part that way, and the figures that name no direction are of the mean.", "Branches are counted from the lowest at each wavevector.", "The phonons' mesh has 950 wavevectors, and a listed mode's share of the heat is that of all its equivalent wavevectors together. The modes nearest Γ also stand for the longer waves that the mesh misses, so their shares, and those of the lowest frequencies, depend on the mesh.", "Tunnelling between branches is in the conductivity, and is left out of the shares of the heat and of the medians.", "The grains' walls are taken to scatter every phonon. The values by axis within one grain include tunnelling.", "The heat capacity and the diffusivity too are the vibrations' alone.", "The supercells' electrons are smeared by 0.2 eV, which weakens any anomaly that comes from the Fermi surface.", "Wavevectors q are in the reciprocal axes of the conventional cell.", "The values leave out spin–orbit coupling."], "values": {"conductivity_W_per_m_K": 6.8, "conductivity_by_axis_W_per_m_K": {"a": 1.2, "b": 12, "c": 4.9}, "principal_conductivities_W_per_m_K": [1.0, 7.0, 12], "isotopically_pure_conductivity_W_per_m_K": 6.9, "conductivity_in_100_nm_grains_W_per_m_K": 4.5, "conductivity_by_axis_within_one_100_nm_grain_W_per_m_K": {"a": 0.76, "b": 9.1, "c": 2.6}, "frequency_below_which_heat_is_carried_in_100_nm_grains_cm-1": {"50%": 79, "90%": 199}, "percent_of_heat_by_the_lowest_three_branches_in_100_nm_grains": 42, "lattice_thermal_diffusivity_mm2_per_s": 3.4, "isochoric_heat_capacity_MJ_per_m3_K": 1.98, "heat_carriers": {"median_free_path_nm": 29, "median_speed_km_per_s": 2.7, "median_lifetime_ps": 11, "percent_of_heat_capacity_that_carries_half_the_heat": 2.0}, "heat_carriers_along_the_best_direction": {"median_speed_km_per_s": 2.5, "median_lifetime_ps": 5.9, "percent_of_heat_capacity_that_carries_half_the_heat": 2.5}, "heat_carriers_along_the_worst_direction": {"median_speed_km_per_s": 1.1, "median_lifetime_ps": 34, "percent_of_heat_capacity_that_carries_half_the_heat": 0.22}, "frequency_below_which_heat_is_carried_cm-1": {"50%": 48, "90%": 172}, "percent_of_heat_by_frequency_cm-1": {"0 to 25": 16, "25 to 50": 34, "50 to 75": 9, "75 to 100": 11, "100 to 125": 10, "125 to 150": 6, "150 to 175": 3, "175 to 200": 3, "200 to 225": 3, "over 225": 4}, "percent_of_heat_by_branch": {"1": 15, "2": 20, "3": 22, "4": 6, "5": 9, "6": 5, "7 to 27": 22}, "modes_that_carry_the_most_heat": [{"branch": 3, "at": "q = (1/5, 0, 0)", "equivalent_wavevectors": 2, "frequency_cm-1": 22, "speed_km_per_s": 4.8, "lifetime_ps": 110, "percent_of_heat": 3.4}, {"branch": 3, "at": "q = (1/5, 0, −1/5)", "equivalent_wavevectors": 2, "frequency_cm-1": 23, "speed_km_per_s": 4.7, "lifetime_ps": 82, "percent_of_heat": 2.7}, {"branch": 3, "at": "q = (1/5, 1/19, −1/5)", "equivalent_wavevectors": 4, "frequency_cm-1": 33, "speed_km_per_s": 4.2, "lifetime_ps": 52, "percent_of_heat": 2.2}, {"branch": 3, "at": "q = (1/5, 1/19, 0)", "equivalent_wavevectors": 4, "frequency_cm-1": 31, "speed_km_per_s": 4.4, "lifetime_ps": 50, "percent_of_heat": 2.2}, {"branch": 2, "at": "q = (1/5, 1/19, −1/5)", "equivalent_wavevectors": 4, "frequency_cm-1": 23, "speed_km_per_s": 3.1, "lifetime_ps": 69, "percent_of_heat": 1.7}, {"branch": 3, "at": "q = (0, 0, 1/5)", "equivalent_wavevectors": 2, "frequency_cm-1": 40, "speed_km_per_s": 5.3, "lifetime_ps": 36, "percent_of_heat": 1.6}, {"branch": 2, "at": "q = (1/5, 1/19, 0)", "equivalent_wavevectors": 4, "frequency_cm-1": 22, "speed_km_per_s": 3.3, "lifetime_ps": 63, "percent_of_heat": 1.5}, {"branch": 2, "at": "q = (0, 1/19, 1/5)", "equivalent_wavevectors": 4, "frequency_cm-1": 29, "speed_km_per_s": 3.4, "lifetime_ps": 46, "percent_of_heat": 1.2}], "heat_capacity_weighted_anharmonic_linewidth_percent_of_frequency": 1.8, "cubic_forces_at_classical_thermal_displacements_percent_of_harmonic": 22, "four_phonon_percent_of_heat_carrying_phonons_scattering": 15, "tunnelling_percent_of_conductivity": 2}, "structure": {"cell": {"a": 12.131, "b": 3.303, "c": 10.101, "beta": 115.55}, "sites": [["Pt", "2a", 0, 0, 0], ["Nb", "4i", 0.3243, 0, 0.7177], ["Se", "4i", 0.3447, 0, 0.4578], ["S", "4i", 0.0089, 0, 0.236], ["S", "4i", 0.2127, 0, 0.1229]], "relaxed_in": "r²SCAN+rVV10", "starting_structure": "a calculated one from the Open Quantum Materials Database"}, "ground_state": {"method": "r²SCAN+rVV10", "program": "dft", "energy_above_hull_meV_per_atom": 38, "magnetic_order": "none"}, "notes_on_the_results": {"notes": ["The direction of the lowest principal value lies 11° from a.", "In r²SCAN+rVV10 the crystal has no gap, or one of under 0.1 eV. Heat that electrons carry, which is most of a good metal's, is left out, and so is their scattering of phonons. In our test, InAs, InSb and black phosphorus, whose calculated gaps are under 0.1 eV, came within 13% of their measured conductivities. Cu, TiC and θ-TaN came within 15% of the lattice's part in published calculations that have that scattering, but W was 4 times as high. Al was about 2 to 3.5 times as high as published even without it. TiN, HfN, TaC and NbC, which were checked for their high values, were 4 to 9 times as high as published lattice parts.", "The conductivity would be 26% higher without four-phonon scattering, and 5% lower in the relaxation-time approximation.", "Our own correction for the longest sound waves, which phono3py's mesh samples poorly, gives 9% of the conductivity.", "By the fitted force constants, the lowest optical mode at Γ is 68 cm⁻¹, moving the atoms mostly along b, with 68% of its kinetic energy on Pt, 16% on Se and 15% on Nb; and the lowest mode of the waves that double the cell, at q = (1, 0, 1/2), is 23 cm⁻¹, moving the atoms mostly along b, with 32% of its kinetic energy on Pt, 26% on Nb, 24% on Se and 18% on S. Under 40 cm⁻¹ the fit can be off by tens of cm⁻¹, and can hide a weak instability. A mode can be low because its atoms are heavy, so these shares needn't show which atom is held most loosely.", "A separate calculation of its harmonic spectrum, by frozen waves, found no imaginary mode at its own wavevectors."]}, "run_times": {"this_property": ["Drawing of randomly displaced supercells: 1 s on 4 vCPUs (AMD EPYC).", "r²SCAN+rVV10 single point, 162 runs: from 14 s (27 atoms, 36 k-points) to 97 s (45 atoms, 32 k-points) on 16 vCPUs (Intel Xeon), summing to 88 min.", "phono3py and FourPhonon, phonon Boltzmann transport with three-phonon scattering and randomly sampled four-phonon processes, after a fit of force constants to given forces (9 atoms, 950 three-phonon q-points): 4.3 min on 16 vCPUs (Intel Xeon).", "Together these used 24 vCPU-hours."]}}